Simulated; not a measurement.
{"material": "La₀.₅Y₀.₅ScO₃/BaGeO₃ on DyScO₃(001)", "family": "junctions of perovskite oxides", "design": {"substrate": "DyScO3", "face": "001", "first": "La0.5Y0.5ScO3", "second": "BaGeO3"}, "method": "PAW at 520 eV. Each layer is relaxed in r²SCAN as a strained bulk crystal. Its band edges are those of a dielectric-dependent hybrid, which is PBE0 with its share of exact exchange set once to the inverse of the layer's electronic permittivity in r²SCAN. r²SCAN adds the shifts from a finer k-mesh and from spin–orbit coupling. The potentials at the atoms of an r²SCAN superlattice line up the two layers, whose middles are held while the interfaces relax, and the barriers are the mean of its two interfaces'.", "check_against_measurements": {"summary": "The barrier for holes was compared with five measured junctions (Schafranek et al., 2011; Treske et al., 2015; Baniecki et al., 2017; Kim et al., 2019; Hoffmann et al., 2026), which are too few for a verdict. Two of the five are photoemission values that their authors think 0.3 and 0.4 eV too small, and two more junctions were left out since laboratories disagree. Its mean error was 0.58 eV in a value, more than the measured values' mean size of 0.34 eV, and 0.43 eV in a change between two junctions, which beats predicting no change (0.73 eV) only through one of the five. Two barriers calculated as 1.1 eV were measured as 0.16 and 0.30 eV, and one calculated as −0.54 eV as 0.15 eV. HSE06, which hadn't been chosen beforehand, did better on the same five, with 0.37 eV in a value and 0.16 eV in a change. The barrier for electrons did worse than predicting no change, with a mean error of 1.2 eV on six junctions, whose values were derived from valence offsets and gaps, or from tunnelling fits that their authors call underestimates (Kim et al., 2017 and 2019; Cho et al., 2021). Alloys and the gaps are unchecked.", "properties": {"barrier for holes": {"bar": "missed, with too few cases, an error in a change of 0.43 eV, against a bar of 0.35 and 0.73 for predicting no change, and an error in a value of 0.58 eV, against a bar of 0.17", "least_change_taken_as_resolved": "0.75 eV"}}, "failed": {"barrier for electrons": "an error in a change of 0.83 eV, against a bar of 0.13 and 0.27 for predicting no change"}}, "no_result": "A layer has next to no gap in r²SCAN, so it has no permittivity to set the hybrid by.", "run_times": ["r²SCAN relaxation of a strained layer in the DFT code, 4 runs (20 atoms): 26 to 61 s each on 16 vCPUs (AMD EPYC, Intel Xeon).", "r²SCAN bands and permittivity of a strained layer in the DFT code (20 atoms): 63 s on 16 vCPUs (AMD EPYC).", "r²SCAN bands and permittivity of a strained layer in the DFT code, with no result: 11 s on 16 vCPUs (AMD EPYC).", "r²SCAN relaxation of the superlattice (120 atoms): 343 s on 16 vCPUs (Intel Xeon)."]}